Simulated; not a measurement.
{"formula": "WMo2PtN", "space_group": "P4/mmm", "property": "optical response and colour of a metal", "method": {"name": "r²SCAN", "program": "dft", "known_error": "In our tests on 21 metals, its reflectance near 633 nm missed the measured one by 4 percentage points in the median, but by 19 to 28 in copper, TiN and AuAl₂, and in an earlier test by 38 in VN."}, "notes": ["The spectrum is that of independent particles, without local fields or spin–orbit coupling. The free electrons' damping isn't calculated, but taken as 0.1 eV. The transitions between bands are smeared by 0.1 eV, and their lifetimes, which would smooth peaks and dips, are left out.", "A reflectance is a flat surface's at normal incidence, and the colour is that of its mirror reflection in daylight. They and ε are means over polarisations. The film is free-standing and has that mean ε, and the sunlight is AM1.5G. The sphere is far smaller than the wavelength, and a value for a range is a mean over photon energy. The dip is the lowest clear local minimum from 390 to 750 nm, and its place is only rough.", "The lowest plasmon is taken as the first energy at which ε₁ rises through zero with an ε₂ under 2, or under 5 if that zero is sharp. The strongest peak of energy loss can lie far higher. Over 8 eV ε₁ often grazes zero, so the plasmon can be many eV wide, and another zero could have counted. Its energy hasn't been tested against measurement."], "structure": {"cell": {"a": 4.086, "c": 4.075}, "sites": [["W", "1a", 0, 0, 0], ["Mo", "2e", 0, 0.5, 0.5], ["Pt", "1c", 0.5, 0.5, 0], ["N", "1b", 0, 0, 0.5]], "relaxed_in": "r²SCAN", "starting_structure": "a calculated one from the Alexandria database"}, "values": {"unscreened_plasma_energy_of_free_electrons_eV": 5.7, "least_unscreened_plasma_energy_over_polarisations_eV": 5.52, "polarisation_of_plasmon_and_onset": "none, as they are those of the mean ε", "lowest_plasmon_eV": 12.07, "interband_onset_eV": null, "reflectance_percent": {"450 nm": 64, "550 nm": 54, "633 nm": 56, "650 nm": 58}, "permittivity_at_633_nm": {"ε1": -2.6, "ε2": 19}, "dip_in_reflectance": {"wavelength_nm": 570, "reflectance_percent": 53}, "interband_ε2": {"0.5 eV": 112, "0.75 eV": 64, "1 eV": 45, "1.25 eV": 37, "1.5 eV": 33, "2 eV": 19, "3 eV": 16, "5 eV": 11}, "plasmonic_quality_−ε1/ε2_at_633_nm": 0.14, "colour_CIELAB": {"L*": 79, "a*": 3, "b*": -8, "C*": 8}, "sunlight_absorbed_by_an_opaque_piece_percent": 33, "daylight_through_a_10_nm_film_percent": 19, "width_of_hyperbolic_range_eV": 0.0, "absorption_of_a_small_sphere_in_water_um2_per_um3": {"400 to 700 nm": 11, "700 to 1350 nm": 3.7}, "mean_interband_ε2_from_800_to_2500_nm": 53}, "ground_state": {"method": "r²SCAN", "program": "dft", "energy_above_hull_meV_per_atom": 126, "magnetic_order": "none"}, "notes_on_the_results": {"notes": ["The free electrons' plasma energy is 5.70 eV (5.8 across c and 5.5 along c). The mean ε₁ first rises through zero at 2.07 eV, but with an ε₂ of 20 that is too damped to count as a plasmon. The lowest zero that is sharp, or has little loss, is the plasmon at 12.07 eV.", "Up to 8 eV, the mean ε₂ of the transitions between bands has local peaks of 29 at 2.6 eV and 15 at 4.2 eV. It is already over 1 at 0.3 eV, the lowest energy that is looked at, so no onset is given. A clear window, in which it stays under 1 just above the plasmon, is looked for only where the plasmon lies under 5 eV.", "At 633 nm, depending on the polarisation, it reflects 57% across c and 54% along c, a contrast of 3 points.", "The absorption of a small sphere of it in water has no strong, clear peak between 0.5 and 5 eV, but rises to 46 μm² per μm³ by 5 eV. The sphere's plasmon needs ε₁ near −3.5 and a small ε₂.", "From 3.63 eV to 4.15 eV, ε₁ is negative for one polarisation and positive for another, and that is the widest of several such stretches. But to count as hyperbolic it has to be larger in size than ε₂ in both, and no such range is 0.05 eV wide. Within that stretch it comes nearest at 4.02 eV, where ε is 1.3 + 15i across c and −1.2 + 14i along c."]}, "run_times": {"this_property": ["r²SCAN single point with independent-particle optics (5 atoms, 864 k-points, 76 bands, k·p interpolation between the k-points): 42 s on 4 vCPUs (AMD EPYC)."]}}